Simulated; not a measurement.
{"formula": "Ag2B2Se3S", "space_group": "C2", "property": "lattice thermal conductivity", "of": {"temperature_K": 600}, "method": {"name": "the phonons' Boltzmann equation with three-phonon, four-phonon and isotope scattering, and wave-like tunnelling between branches, on forces from r²SCAN", "program": "The DFT code, phono3py 4.13 and FourPhonon 1.3, with our own scripts for the force constants", "known_error": "In our tests near 300 K, some in PBEsol, crystals that were too anharmonic for this method or had imaginary modes came out at 0.3 to 4 times the measured value."}, "notes": ["Se and S are ordered here on sites with like surroundings, over which a real sample may mix them at random. The conductivity is the ordered model's. Scattering by disorder is left out, so the disordered alloy's may be several times lower, above all where it mixes unlike masses.", "An element's sites are numbered in the order in which the structure lists them.", "Wavevectors q are in the reciprocal axes of the conventional cell.", "The remaining notes are on the crystal's structure and ground state.", "r²SCAN puts Cu's and Ag's filled d levels too high, so such a compound's gap is typically 0.6 to 1.1 eV too narrow, and can close."], "caution": "Some of these results are doubtful; see the notes after them.", "values": {"conductivity_W_per_m_K": null}, "structure": {"cell": {"a": 10.327, "b": 5.816, "c": 5.63, "beta": 120.14}, "sites": [["Ag", "4c", 0.1112, 0, 0.8799], ["B", "4c", 0.1215, 0.4686, 0.3835], ["Se", "2a", 0, 0.6316, 0], ["Se", "4c", 0.2601, 0.2323, 0.3364], ["S", "2b", 0, 0.3084, 0.5]], "relaxed_in": "r²SCAN", "starting_structure": "a guess, made by putting other elements into a known structure and scaling its cell"}, "ground_state": {"method": "r²SCAN", "program": "dft", "energy_above_hull_meV_per_atom": 64, "magnetic_order": "none"}, "notes_on_the_results": {"notes": ["The conductivity isn't settled, since at 600 K the calculated widths of its phonons are on average 11.1% of their frequencies, and we trust this perturbation theory only up to 8%. Without four-phonon scattering, whose calculated rates are unsure once they are so high, the mean width would be 6.9%. The fitted force constants give no imaginary phonon.", "The solution itself came to 0.61 W/(m K), as a mean over directions. That and the figures below may be far off, and count as no values. In our tests, crystals that were too anharmonic mostly came out at 0.4 to 0.9 times their measured conductivities, but CuI at 4 times. The force constants were fitted to the forces in 178 randomly displaced supercells, with Born charges found by perturbation theory with r²SCAN.", "By direction, the solution came to 0.55 W/(m K) along a, 0.64 along b and 0.64 along c.", "The heat capacity is 2.17 MJ/(m³ K). In displacements as large as classical thermal motion's, the cubic forces are 25% of the harmonic ones. The strongest bonds set that figure, which says little of a loosely held atom. Over all the modes, most of which carry little heat, the phonons' widths are on average 11.1% of their frequencies, and would be 6.9% without four-phonon scattering. Four-phonon collisions make 34% of the scattering of those that carry the heat.", "Half of the heat is carried by phonons below 104 cm⁻¹, and nine tenths below 527, in a spectrum that reaches 661 and whose widest gap runs from 324 to 435. Half is carried by free paths of over 0.62 nm, in modes that hold 9.2% of the heat capacity. Half is carried by phonons that are faster than 1.4 km/s, and half by those that live longer than 0.52 ps. These medians follow whichever modes still carry the heat, so more scattering can raise them.", "By frequency, in steps of 100 cm⁻¹ from zero, the shares of the heat are 50, 23, 8, 2, 5 and 8%, with 4% above 600. By branch, counted from the lowest at each wavevector, the first 6 carry 17, 15, 7, 3, 4 and 3%, and the other 18 together 51%.", "These are the 8 modes with the largest shares of the heat on this mesh of 1,210 wavevectors, each with its number of equivalent wavevectors, its frequency, speed and lifetime, and their joint share: branch 2 at q = (1/5, 0, −1/11), ×2, 17 cm⁻¹, 2.3 km/s, 8.5 ps, 1.3%; branch 2 at q = (0, 1/11, 0), ×2, 12 cm⁻¹, 2.3 km/s, 11 ps, 1.3%; branch 3 at q = (1/5, 0, 0), ×2, 29 cm⁻¹, 3.7 km/s, 2.9 ps, 1.2%; branch 2 at q = (0, 0, 1/11), ×2, 14 cm⁻¹, 2.1 km/s, 9.1 ps, 1.1%; branch 2 at q = (0, 1/11, 1/11), ×4, 18 cm⁻¹, 2.0 km/s, 5.5 ps, 1.0%; branch 1 at q = (1/5, 0, −1/11), ×2, 12 cm⁻¹, 1.6 km/s, 12 ps, 0.9%; branch 1 at q = (1/5, 1/11, 0), ×4, 17 cm⁻¹, 1.7 km/s, 6.1 ps, 0.9%; branch 1 at q = (0, 1/11, 1/11), ×4, 15 cm⁻¹, 1.9 km/s, 4.9 ps, 0.8%. The modes nearest Γ also stand for the longer waves that the mesh misses, so their shares, and those of the lowest frequencies, depend on the mesh. The four-phonon rates are sampled at random, so the lifetime and share of a mode that is scattered mostly that way can be far off.", "It would be 55% higher without four-phonon scattering, 2% higher with one isotope of each element, and 1% lower by relaxation times, which treat every collision as resisting the flow. Tunnelling between modes gives 48% of it, or 0.29 W/(m K), which is left out of the shares of the heat above. Our own correction for the longest sound waves, which phono3py's mesh samples poorly, gives 3% of the conductivity. In grains of 100 nm, whose walls scatter every phonon, it is 0.60 W/(m K), or 98% as much. Of the heat in those grains, tunnelling aside, half is carried below 115 cm⁻¹ and nine tenths below 529, and the lowest three branches carry 37%. With the bulk crystal's tunnelling, the conductivity within such a grain is 0.54 W/(m K) along a, 0.63 along b and 0.63 along c. Tunnelling isn't calculated again for the mean values without four-phonon scattering, with one isotope of each element and in grains, but is held at 0.29 W/(m K).", "By the fitted force constants, the lowest optical mode at Γ is 38 cm⁻¹, with 74% of its kinetic energy on Ag and 24% on Se (19% on Se2); and the lowest mode of the waves that double the cell, at q = (1, 0, 1/2), is 23 cm⁻¹, with 51% of its kinetic energy on Ag and 48% on Se (24% on Se2 and 23% on Se1). Under 40 cm⁻¹ the fit can be off by tens of cm⁻¹, and can hide a weak instability.", "At 600 K its phonons are strongly damped. Heat then also shifts their frequencies, which is left out, and can change the value by a third or more.", "A separate calculation of its harmonic spectrum, by frozen waves, found no imaginary mode at its own wavevectors.", "The remaining notes are on the crystal's structure and ground state.", "The crystal's relaxation moved far from the starting structure."]}, "run_times": {"this_property": ["Drawing of randomly displaced supercells: 1 s on 4 vCPUs (Intel Xeon).", "r²SCAN single point, 148 runs: from 13 s (24 atoms, 12 k-points) to 40 s (40 atoms, 9 k-points) on 4 vCPUs (AMD EPYC), summing to 61 min.", "r²SCAN single point, 34 runs: from 11 s (40 atoms, 12 k-points) to 31 s (40 atoms, 3×3×3 k-mesh) on 16 vCPUs (AMD EPYC), summing to 8.4 min.", "r²SCAN DFPT permittivity and Born charges with their ground state (8 atoms, 120 k-points, 6×6×6 k-mesh for the density and further k-points of its own for the field's response): 50 s on 16 vCPUs (AMD EPYC).", "phono3py and FourPhonon, phonon Boltzmann transport with three-phonon scattering and randomly sampled four-phonon processes, after a fit of force constants to given forces (8 atoms, 1,210 three-phonon q-points): 8.0 min on 16 vCPUs (AMD EPYC).", "Together these used 8.6 vCPU-hours."]}}